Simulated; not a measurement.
{"formula": "NaAu2O4", "space_group": "I4_1/a", "property": "band gap", "method": {"name": "HSE06, without phonons or spin–orbit coupling", "program": "dft", "known_error": "In our tests HSE06 and r²SCAN disagreed on which magnets are half-metals, as on Co₂MnSi and Co₂FeSi, and we have no test of one spin's gap against measurement."}, "notes": ["HSE06 exaggerates a metal's splitting of the spins, and can make a half-metal of one that really has no such gap, or no moments.", "The calculation keeps the crystal's symmetry, so it could miss a gap that needs orbitals or charges to order, or atoms to pair.", "The remaining notes are on the crystal's structure and ground state.", "Without a U, r²SCAN can turn an insulating oxide or halide with moments into a metal.", "r²SCAN can give a metal moments that are too large, or that the real one lacks, and can choose the wrong order."], "structure": {"origin_choice": 2, "cell": {"a": 6.13, "c": 10.176}, "sites": [["Na", "4a", 0, 0.25, 0.125], ["Au", "8d", 0, 0, 0.5], ["O", "16f", 0.1562, 0.0266, 0.3311]], "relaxed_in": "r²SCAN", "starting_structure": "a calculated one from the Alexandria database"}, "values": {"band_gap_eV": 0.0, "gap_of_one_spin_eV": 3.57, "sizes_of_the_largest_moments_within_atomic_spheres_μB": {"O": 0.17, "Au": 0.12}}, "ground_state": {"method": "r²SCAN", "program": "dft", "energy_above_hull_meV_per_atom": 45, "band_gap_eV": 0.0, "band_gap_with_spin_orbit_eV": 0.0, "magnetic_order": "ferromagnetic"}, "notes_on_the_results": {"notes": ["It is a half-metal in HSE06: the majority spin has a gap of 3.57 eV, with the Fermi level about 0.9 eV above the gap's lower edge.", "In r²SCAN it is a half-metal too."]}, "run_times": {"this_property": ["HSE06 single point with band energies (14 atoms, 75 k-points, bands at 4 k-points, spin-polarised): 63 s on 16 vCPUs (Intel Xeon)."]}}